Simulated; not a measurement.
{"formula": "Sb4Te2S", "space_group": "R-3m", "property": "electric field gradients and quadrupole couplings", "method": {"name": "r²SCAN+rVV10", "program": "dft", "known_error": "These runs use's own PAW data, which differ from the ground state's."}, "notes": ["The gradients are for atoms at rest. Vzz is the tensor's principal value of largest size. A coupling is the size of eQVzz/h, for the isotope's tabulated quadrupole moment Q (Stone, IAEA, INDC(NDS)-0833, 2021). A site's number counts its element's sites in the structure's order.", "Spin–orbit coupling is left out, which can move the gradients at and beside Sb and Te. In our tests it moved some heavy elements' by next to nothing, and Bi's in Bi₂Se₃ by over half.", "The remaining notes are on the crystal's structure and ground state.", "The ground state's two gaps alone don't show whether spin–orbit coupling has inverted the bands."], "caution": "Some of these results are doubtful; see the notes after them.", "values": {"sites": {"Sb1": {"Vzz_1e21_V_per_m2": -7.33, "asymmetry": 0.0, "Vzz_axis": "along c", "isotope": "121Sb", "quadrupole_coupling_size_MHz": 96.3, "highest_NQR_line_MHz": 28.9}, "Sb2": {"Vzz_1e21_V_per_m2": -1.75, "asymmetry": 0.0, "Vzz_axis": "along c", "isotope": "121Sb", "quadrupole_coupling_size_MHz": 23.0, "highest_NQR_line_MHz": 6.89}, "Te": {"Vzz_1e21_V_per_m2": 0.39, "asymmetry": 0.0}, "S": {"Vzz_1e21_V_per_m2": -0.43, "asymmetry": 0.0, "isotope": "33S", "quadrupole_coupling_size_MHz": 0.724, "highest_NQR_line_MHz": 0.362}}}, "structure": {"cell": {"a": 4.193, "c": 41.945}, "sites": [["Sb", "6c", 0, 0, 0.1479], ["Sb", "6c", 0, 0, 0.2944], ["Te", "6c", 0, 0, 0.4135], ["S", "3a", 0, 0, 0]], "relaxed_in": "r²SCAN+rVV10", "starting_structure": "a calculated one, made by putting other elements into a structure from the Materials Project or the Crystallography Open Database and relaxing it with the learned potential PET-OMat"}, "ground_state": {"method": "r²SCAN+rVV10", "program": "dft", "energy_above_hull_meV_per_atom": 15, "magnetic_order": "none"}, "notes_on_the_results": {"notes": ["By Löwdin's projections in the DFT code, Sb1's p orbital along the axis of Vzz holds 1.13 electrons, and the two across it 1.01 each on average; Sb2's p orbital along the axis of Vzz holds 0.89 electrons, and the two across it 0.87 each on average. These counts move charge from anions to cations, so they compare only between sites with like neighbours, and to about 0.03 electron. In our tests an imbalance of under 0.2 electron followed the gradient poorly.", "At Te and S, a coarser mesh of k-points may change the gradient by up to a quarter, or by 0.04 × 10²¹ V/m² where it is small.", "The remaining notes are on the crystal's structure and ground state.", "The ground state's bands, in r²SCAN+rVV10, touch or overlap only slightly, and that functional can close a real gap."]}, "run_times": {"this_property": ["r²SCAN+rVV10 single point with electric field gradients (7 atoms, 2,000 k-points): 3.1 min on 4 vCPUs (Intel Xeon).", "r²SCAN+rVV10 single point with electric field gradients on a coarser k-mesh as a check (7 atoms, 1,024 k-points): 62 s on 4 vCPUs (Intel Xeon).", "r²SCAN+rVV10 single point (7 atoms, 196 k-points): 15 s on 4 vCPUs (AMD EPYC).", "Together these used 17 vCPU-minutes."]}}